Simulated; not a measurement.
{"film": "amorphous HfSiO₄", "guest": "Rb", "charge": "+1", "method": "Plane-wave PAW DFT in our DFT code, at Γ, in fixed periodic cells with one added atom of the guest. Many starts were proposed by a learned potential, and r²SCAN found every structure here, with a cutoff of 330 eV, coarse grids and a held total spin. Energies are single points at those structures, with a free spin and the program's search for lower electronic states, in r²SCAN, r²SCAN+rVV10 and PBEsol at 570 eV, and in HSE06 and DD-PBE0 at 510 eV. (The cutoffs are smooth, and the program's warnings quote their upper ends, 10% higher.) Another method may prefer another site, spin or path than r²SCAN's. DD-PBE0 is PBE0 with 1/ε∞ of exact exchange, here 0.33. A full shell with a wide gap was tested for a magnetic state only in r²SCAN. There is no spin–orbit coupling, and no thermal or zero-point term. A cell's highest filled and lowest empty Kohn–Sham levels are given where they lie at the guest, shifted for its images, which can put them outside the gap.", "cells": "The film is modelled by 6 periodic cells, with no surface, which were chosen from 8 for a low energy, a wide gap and few dangling bonds. First the learned potential PET-MAD-S 1.6 quenched them from the melt at a median rate of about 70 K/ps, with springs to keep hot anions from pairing. r²SCAN, in an earlier build of our DFT code, then aged each by keeping whichever of over 100 local disturbances lowered it, and r²SCAN+rVV10 relaxed it to zero stress. This record uses 3 of them.", "check_against_measurements": "This film and charge haven't been checked. In the method's main check, which it missed, singly charged ions' barriers in SiO₂ and As₂Se₃ were about a quarter too low. Six looser comparisons were from 56% too low to 31% too high, and four disputed or doubtful measurements were missed by factors of 2 to 9.", "known_errors": "Cells' barriers scatter by a median 21% of their mean. A missed chain leaves a barrier too high, and a missed site too low. Searched twice as hard from another seed, 11 barriers under 2.8 eV moved by a mean of 7% (37% at worst). Higher ones are usually too high: 11 moved by a mean of 12% (39% at worst), mostly downwards. The RPA, at r²SCAN's structures, differed from 113 full shells' barriers by a mean of 4%, and VASP's r²SCAN from 14 barriers by 1%. In cells four times as large, 9 barriers at charge +1 moved by a mean of 1.4%, and 3 other saddles weren't found again. Real films have rarer and deeper traps, and other defects, than a few small cells do.", "film_alone": {"atoms_in_a_cell": {"Hf": 18, "O": 72, "Si": 18}, "density_g_per_cm3": 5.52, "r²SCAN_permittivity_at_Γ_as_a_median_of_three_cells": {"static": 8.7, "optical": 3.03}, "gap_at_Γ_eV": {"r²SCAN": 4.81, "r²SCAN+rVV10": 4.77, "PBEsol": 4.25, "HSE06": 5.96, "DD-PBE0": 7.52}}, "definitions": "A cell's barrier is the highest top on the lowest chain of hops found that takes the guest from its lowest site to a site at least 10 Å away, and counts from the lowest site. The search, in r²SCAN, pulled the guest from the low sites in many directions, ran elastic bands between some of them, converged the saddles that mattered, and relaxed to both sides of each. The other methods were run only at the first site and r²SCAN's one or two highest tops, so they can miss their own highest. It's that atom's own barrier, with no field and no other defect. The charge is the whole cell's, and the barrier has no correction for its images. The film's strain energy is that of its atoms as they stand, with the guest taken away, over the untouched film. Its lasting change compares the last site with the first, each emptied and relaxed. Two of the film's atoms count as bonded up to 0.33 Å over their covalent radii's sum, unless both are Si, Ge, B or P and they share two or more N, O or C neighbours. A bond is listed as broken or made only if their distance also changes by over 0.5 Å, and a metal's contacts with metals, Si or Ge aren't listed.", "this_charge's_mean_energy_over_the_stablest_at_mid-gap_eV": {"r²SCAN": 0.0, "HSE06": 0.0}, "methods_spread_percent_of_r²SCAN's": 11, "methods_agree_on_the_cells'_order": true, "rates": {"about": "log₁₀ of the rate a second of such a move, from each method's mean barrier, with an assumed prefactor of 10¹³ a second, no field, and the film and the charge unchanged. An error of 0.2 eV is 1.5 powers of ten at 400 °C.", "100 °C": {"r²SCAN": -32.9, "r²SCAN+rVV10": -32.5, "PBEsol": -28.2, "HSE06": -33.3, "DD-PBE0": -33.2, "r²SCAN's_slowest_and_fastest_cells": [-38.8, -25.9]}, "400 °C": {"r²SCAN": -12.5, "r²SCAN+rVV10": -12.2, "PBEsol": -9.8, "HSE06": -12.7, "DD-PBE0": -12.6, "r²SCAN's_slowest_and_fastest_cells": [-15.7, -8.6]}}, "by_cell": {"cell 1": {"search": "19 paths that a learned potential proposed, 251 pulls and 6 bands met 64 sites and 47 converged saddles, in 10,028 force calls, of which the last 4,668 gained little or nothing.", "r²SCAN": {"lowest_site": {"film's_bonds_changed": "none", "neighbours_Å": "O 2.72, O 2.80, O 2.96, O 2.99, O 2.99, O 3.12, O 3.19, O 3.21, O 3.43", "guest's_Bader_charge_e": 0.91, "cell's_moment_μB": 0, "film's_strain_energy_eV": 0.26, "atoms_within_3.6_Å_of_the_guest_xyz": "O -0.16 -0.74 -2.61; O 0.14 1.85 2.10; O -1.99 -1.20 1.84; O 1.76 -1.89 -1.51; O 2.56 0.04 1.55; O 2.71 1.40 -0.65; O 0.59 -0.96 2.98; O -1.43 2.87 0.14; Si -1.23 2.67 1.73; O -2.01 1.14 -2.54; O 1.95 -2.78 1.05"}, "highest_top": {"distance_from_the_lowest_site_Å": 6.4, "film's_bonds_changed_since_then": {"made": {"Hf–O": 1}}, "neighbours_Å": "O 2.39, O 2.58, O 2.62, Si 2.77, O 2.83, O 2.90, O 3.38", "guest's_Bader_charge_e": 0.86, "cell's_moment_μB": 0, "film's_strain_energy_eV": 1.63, "atoms_within_3.6_Å_of_the_guest_xyz": "O -0.06 -2.35 -0.42; O 0.29 2.49 -0.65; O -1.55 1.81 1.08; Si -0.17 2.62 0.90; O 2.35 -1.49 0.52; O 0.89 -0.89 2.61; O 0.78 2.11 2.11; Si 1.46 -2.74 -0.05; O -0.01 0.48 -3.34; Si -1.44 -2.85 -1.12; O -1.64 -1.82 -2.41; Si 2.39 -1.37 2.17; O -2.27 1.49 -2.22; Hf -0.43 2.33 -2.60"}, "hops": [{"top_eV": 2.85, "neighbours_at_the_top_Å": "O 2.60, O 2.60, O 2.66, O 2.83, O 2.84, O 2.92, O 2.96", "next_site_eV": 1.72, "neighbours_there_Å": "O 2.56, O 2.64, O 2.74, O 2.79, O 2.83, O 2.91, O 2.99, O 3.23", "guest_moves_Å": 5.0, "film's_largest_move_Å": 0.5, "lesser_sites_passed": 1}, {"top_eV": 3.5, "neighbours_at_the_top_Å": "O 2.39, O 2.58, O 2.62, Si 2.77, O 2.83, O 2.90, O 3.38", "next_site_eV": 0.0, "neighbours_there_Å": "O 2.72, O 2.80, O 2.96, O 2.99, O 2.99, O 3.12, O 3.19, O 3.21, O 3.43", "guest_moves_Å": 7.1, "film's_largest_move_Å": 0.5}], "film's_bonds_changed_at_the_end": "none", "lasting_change_in_the_film_eV": 0.0}}, "cell 2": {"search": "4 paths that a learned potential proposed, 261 pulls and 5 bands met 37 sites and 16 converged saddles, in 7,830 force calls, of which the last 4,650 gained little or nothing.", "r²SCAN": {"lowest_site": {"film's_bonds_changed": {"broken": {"Hf–O": 1}, "made": {"Hf–O": 1}}, "neighbours_Å": "O 2.72, O 2.87, O 2.91, O 2.97, O 2.98, O 3.02, O 3.19, O 3.45", "guest's_Bader_charge_e": 0.89, "cell's_moment_μB": 0, "film's_strain_energy_eV": 0.38, "atoms_within_3.6_Å_of_the_guest_xyz": "O -1.73 0.28 -2.08; O 2.15 1.58 -1.04; O -0.56 -0.02 2.86; O 2.85 -0.76 -0.33; O -1.41 2.10 1.57; O 1.20 -2.77 -0.08; Si 2.71 0.17 -1.67; O 1.66 -0.47 -2.69; O -2.57 -2.24 -0.56; Hf -2.63 0.61 2.18; O -3.43 0.38 0.41"}, "highest_top": {"distance_from_the_lowest_site_Å": 4.1, "film's_bonds_changed_since_then": {"broken": {"Hf–O": 1}, "made": {"Hf–O": 1}}, "neighbours_Å": "O 2.47, O 2.47, O 2.68, O 2.80, O 2.85, O 3.01, O 3.14", "guest's_Bader_charge_e": 0.85, "cell's_moment_μB": 0, "film's_strain_energy_eV": 1.53, "atoms_within_3.6_Å_of_the_guest_xyz": "O -1.73 -0.97 -1.47; O 1.31 1.72 1.21; O 1.78 -0.99 1.74; O -0.98 -2.55 0.63; O 0.51 2.52 -1.23; Si -1.34 -2.47 -0.99; Si 1.96 0.55 2.21; O -1.92 1.58 -1.70; Si -1.60 0.22 -2.57; O -0.09 0.45 -3.11; Si 1.31 2.95 0.15; O -0.02 -2.93 -1.75; Si -1.01 2.91 -1.85"}, "hops": [{"top_eV": 2.88, "neighbours_at_the_top_Å": "O 2.47, O 2.47, O 2.68, O 2.80, O 2.85, O 3.01, O 3.14", "next_site_eV": 1.42, "neighbours_there_Å": "O 2.68, O 2.73, O 2.73, O 2.74, O 2.75, O 2.94, O 2.96, O 3.04, O 3.08, O 3.10", "guest_moves_Å": 5.2, "film's_largest_move_Å": 0.3, "lesser_sites_passed": 3}, {"top_eV": 2.86, "neighbours_at_the_top_Å": "O 2.51, O 2.68, O 2.72, O 2.78, O 2.79, O 2.99, O 3.08", "next_site_eV": 0.37, "neighbours_there_Å": "O 2.67, O 2.69, O 2.74, O 2.76, O 2.80, O 2.92, O 3.09, O 3.12, O 3.40", "guest_moves_Å": 4.6, "film's_largest_move_Å": 0.3}, {"top_eV": 1.11, "neighbours_at_the_top_Å": "O 2.50, O 2.59, O 2.79, O 2.88, O 3.11, O 3.12, O 3.24", "next_site_eV": 1.04, "neighbours_there_Å": "O 2.48, O 2.59, O 2.66, O 2.89, O 3.00, O 3.06, O 3.16, O 3.22", "guest_moves_Å": 2.4, "film's_largest_move_Å": 0.7, "lesser_sites_passed": 1}], "film's_bonds_changed_at_the_end": {"broken": {"Hf–O": 1}, "made": {"Hf–O": 1}}, "lasting_change_in_the_film_eV": 0.0}}, "cell 3": {"search": "5 paths that a learned potential proposed, 328 pulls (5 of them drawing together atoms of the film that had lost a bond) and 9 bands met 38 sites and 23 converged saddles, in 10,512 force calls, of which the last 7,254 gained little or nothing.", "r²SCAN": {"lowest_site": {"film's_bonds_changed": {"broken": {"Hf–O": 1, "Si–O": 1}, "made": {"Si–O": 1}}, "neighbours_Å": "O 2.99, O 3.05, O 3.08, O 3.10, O 3.23, O 3.32, O 3.36", "guest's_Bader_charge_e": 0.91, "cell's_moment_μB": 0, "film's_strain_energy_eV": 0.01, "atoms_within_3.6_Å_of_the_guest_xyz": "O -1.68 1.50 1.97; O 2.75 1.18 0.61; O 0.52 0.10 -3.04; O -1.11 -1.17 2.65; O -0.22 -3.00 -1.19; O 0.43 2.52 -2.12; O 0.28 3.17 1.07; Si -1.29 2.90 1.29; O -2.63 -2.14 0.71; O 1.58 1.64 2.76"}, "highest_top": {"distance_from_the_lowest_site_Å": 10.6, "film's_bonds_changed_since_then": "none", "neighbours_Å": "O 2.50, O 2.50, O 2.75, O 2.93, Hf 2.97, O 3.08, O 3.09, O 3.12, O 3.17", "guest's_Bader_charge_e": 0.84, "cell's_moment_μB": 0, "film's_strain_energy_eV": 1.76, "atoms_within_3.6_Å_of_the_guest_xyz": "O 1.46 -0.34 2.00; O -1.33 1.04 -1.85; O 0.59 -1.93 -1.88; O -1.69 -0.52 2.34; Hf -0.11 0.47 2.92; Hf -0.24 -0.37 -2.93; Si 2.60 -1.13 1.17; O 1.34 0.77 -2.67; O 1.97 -2.36 0.32; O -3.11 0.21 -0.14; Si -2.60 1.49 -1.00; O 3.16 -0.14 0.04; O -2.22 2.75 -0.05"}, "hops": [{"top_eV": 1.13, "neighbours_at_the_top_Å": "O 2.48, O 2.51, O 2.60, O 2.92", "next_site_eV": 0.79, "neighbours_there_Å": "O 2.54, O 2.62, O 2.70, O 3.06, O 3.06, O 3.09, O 3.20, O 3.39", "guest_moves_Å": 4.6, "film's_largest_move_Å": 0.2}, {"top_eV": 2.45, "neighbours_at_the_top_Å": "O 2.52, O 2.54, O 2.71, O 2.80, O 2.95, O 3.06, O 3.36", "next_site_eV": 0.82, "neighbours_there_Å": "O 2.71, O 2.75, O 2.78, O 2.84, O 2.98, O 3.07, O 3.14, O 3.19, O 3.23, Hf 3.39", "guest_moves_Å": 5.1, "film's_largest_move_Å": 0.3}, {"neighbours_at_the_top_Å": "O 2.50, O 2.50, O 2.75, O 2.93, Hf 2.97, O 3.08, O 3.09, O 3.12, O 3.17", "next_site_eV": 0.71, "neighbours_there_Å": "O 2.56, O 2.66, O 2.74, O 2.81, O 2.97, O 3.00, O 3.04, O 3.24, O 3.42", "guest_moves_Å": 4.4, "film's_largest_move_Å": 0.4}], "film's_bonds_changed_at_the_end": "none", "lasting_change_in_the_film_eV": 0.0}}}, "doubts": ["Some of these results are doubtful; see the notes after them."], "notes_on_the_results": {"doubts": ["In cell 3 a clearly lower chain also goes 10 Å, but was followed only as far as a shallow site, so the barrier may be too high."]}, "run_times": ["further relaxations at one charge, in r²SCAN at the searches' cutoff, in our DFT code, 3 runs (109 atoms): 56 to 72 s each on one H100.", "a stretch of the search for hops, in r²SCAN at the searches' cutoff, in our DFT code, 6 runs (109 atoms): 338 to 843 s each on one H100.", "searches for saddles and their ends with a learned potential, and not DFT, 6 runs (109 atoms): 347 to 589 s each on one shared H100.", "saddles from proposed paths, in r²SCAN at the searches' cutoff, in our DFT code, 3 runs (109 atoms): 48 to 269 s each on one H100.", "single points in r²SCAN, with the search for lower states, in our DFT code, 7 runs (108 to 109 atoms): 253 to 782 s each on 8 vCPUs (AMD EPYC 9755).", "single points in r²SCAN, then r²SCAN+rVV10, then PBEsol, with the search for lower states, in our DFT code, 7 runs (109 atoms): 190 to 535 s each on 8 vCPUs (AMD EPYC 9755).", "single points in HSE06, then DD-PBE0, with the search for lower states, in our DFT code, 7 runs (109 atoms): 17 to 28 s each on one H100.", "relaxations of the film with the guest taken out, in r²SCAN at the searches' cutoff, in our DFT code, 3 runs (108 atoms): 245 to 360 s each on 4 vCPUs (AMD EPYC 9755)."]}